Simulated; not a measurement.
{"formula": "Fr2KSbI6", "space_group": "Fm-3m", "property": "spin–orbit splittings at the band edges", "method": {"name": "r²SCAN with spin–orbit coupling", "program": "dft", "known_error": "In our tests on 11 semiconductors with no atom heavier than tellurium, r²SCAN's split-off energies were typically 5% under the measured ones (in Carrier and Wei, arXiv:cond-mat/0403409), while its gaps are usually too narrow, and its spin splittings have had only one test against measurement (Sakano et al., arXiv:1205.3005)."}, "notes": ["The bands, and so the gap, were made self-consistent with spin–orbit coupling, with no atom moved.", "The crystal has an inversion, which with time reversal keeps every level twofold, so no band's spins are split.", "The remaining notes are on the crystal's structure and ground state.", "Nearly all the compounds of Fr from which the hull is built are copies of like elements' compounds, so a missing competing phase is likelier than usual.", "The gap of a halide in r²SCAN+rVV10 is typically 25 to 35% too narrow, by our tests.", "With spin–orbit coupling a gap in r²SCAN+rVV10 is usually too narrow, so it needn't be nearer the real one than the gap without."], "caution": "Some of these results are doubtful; see the notes after them.", "values": {"r²SCAN_gap_without_the_coupling_eV": 2.62, "r²SCAN_gap_with_the_coupling_eV": 2.42, "valence_top_at": "L", "conduction_bottom_at": "L", "valence_spin_splitting_meV": 0, "valence_spin_splitting_coefficient_α_eV_Å": 0, "conduction_spin_splitting_meV": 0, "conduction_spin_splitting_coefficient_α_eV_Å": 0}, "structure": {"cell": {"a": 12.518}, "sites": [["Fr", "8c", 0.25, 0.25, 0.25], ["K", "4a", 0, 0, 0], ["Sb", "4b", 0.5, 0.5, 0.5], ["I", "24e", 0.2611, 0, 0]], "relaxed_in": "r²SCAN+rVV10", "starting_structure": "a guess, made by putting other elements into another crystal's structure, with its cell estimated from like compounds, by learned potentials and a fit to DFT's volumes"}, "ground_state": {"method": "r²SCAN+rVV10", "program": "dft", "energy_above_hull_meV_per_atom": 59, "magnetic_order": "none"}, "notes_on_the_results": {"notes": ["Without the coupling, the conduction edge at L has three levels within 742 meV. With it, the second pair of levels there lies 709 meV higher than the first, and the third 922 meV higher. The closest fit to one threefold level has a split-off energy of 391 meV. That doesn't count as a value, since levels so far apart may be unrelated, and fit by chance.", "Without the coupling, the valence edge isn't a threefold level that lies clear of the other bands, so it gets no split-off energy."]}, "run_times": {"this_property": ["r²SCAN single point, 2 runs (10 atoms): 20 s (3×3×3 k-mesh) and 34 s (5×5×5 k-mesh) on 4 vCPUs (Intel Xeon).", "r²SCAN single point with band energies, 2 runs (10 atoms, 3×3×3 k-mesh): 47 s (bands at 22 k-points) and 50 s (bands at 26 k-points) on 4 vCPUs (Intel Xeon).", "r²SCAN+SOC single point with band energies (10 atoms, 3×3×3 k-mesh, with a search for the band edges over many further k-points): 7.9 min on 16 vCPUs (Intel Xeon).", "Together these used 2.3 vCPU-hours."]}}